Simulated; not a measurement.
{"formula": "Ca2LaAgS4", "space_group": "P2/m", "property": "infrared spectrum", "method": {"name": "r²SCAN, from the harmonic vibrations at Γ and the Born charges", "program": "dft", "known_error": "In our tests of r²SCAN on 200 measured infrared and Raman lines of 41 crystals, half of the frequencies were within 1.6% and nine in ten within 7%, soft ones worst, but no intensity was compared with a measurement."}, "notes": ["By symmetry, the optical modes are 4Ag + 2Bg, seen in Raman spectra alone; and 5Au + 10Bu, seen in infrared spectra alone.", "Only a few kinds of bond are examined in naming a mode's motion, so it may also stretch others.", "The lines are at their harmonic, transverse frequencies, and a negative one is imaginary. Stability away from Γ wasn't calculated. Intensities are areas, averaged over directions and for a mole of the formula as it's written. A relative one has the largest as 100, and is null where symmetry forbids the line. Brackets give the direction of the field that is absorbed. Only the main shares of the kinetic energy are given.", "The remaining notes are on the crystal's structure and ground state.", "r²SCAN puts Cu's and Ag's filled d levels too high, so such a compound's gap is typically 0.6 to 1.1 eV too narrow, and can close."], "caution": "Some of these results are doubtful; see the notes after them.", "structure": {"cell": {"a": 6.871, "b": 4.11, "c": 7.081, "beta": 109.26}, "sites": [["Ag", "1a", 0, 0, 0], ["Ca", "1f", 0, 0.5, 0.5], ["Ca", "1g", 0.5, 0, 0.5], ["La", "1e", 0.5, 0.5, 0], ["S", "2m", 0.2494, 0, 0.7441], ["S", "2n", 0.253, 0.5, 0.2553]], "relaxed_in": "r²SCAN", "starting_structure": "a calculated one from the Alexandria database"}, "values": {"infrared_active_lines": 15, "strongest_line_cm-1": null, "as_calculated_for_the_unstable_structure": {"strongest_line_cm-1": 224, "its_intensity_km_per_mol": 765, "total_intensity_km_per_mol": 3756, "highest_polar_longitudinal_frequency_cm-1": 340, "lines": [{"frequency_cm-1": -26, "symmetry": "Au (∥ b)", "relative_intensity": 4, "raman_active": false, "kinetic_energy": "Ag 76%"}, {"frequency_cm-1": 20, "symmetry": "Bu (⊥ b)", "relative_intensity": 5, "raman_active": false, "kinetic_energy": "Ag 75%"}, {"frequency_cm-1": 36, "symmetry": "Bu (⊥ b)", "relative_intensity": 1, "raman_active": false, "kinetic_energy": "Ag 75%"}, {"frequency_cm-1": 82, "symmetry": "Bu (⊥ b)", "relative_intensity": 8, "raman_active": false, "kinetic_energy": "La 36%, Ca 35%, S 29%"}, {"frequency_cm-1": 98, "symmetry": "Au (∥ b)", "relative_intensity": 16, "raman_active": false, "kinetic_energy": "La 45%, S 34%, Ca 21%"}, {"frequency_cm-1": 134, "symmetry": "Au (∥ b)", "relative_intensity": 0, "raman_active": false, "kinetic_energy": "Ca 69%, S 21%"}, {"frequency_cm-1": 141, "symmetry": "Bu (⊥ b)", "relative_intensity": 42, "raman_active": false, "kinetic_energy": "S 52%, La 29%, Ca 19%"}, {"frequency_cm-1": 142, "symmetry": "Bg", "relative_intensity": null, "raman_active": true, "kinetic_energy": "S 100%"}, {"frequency_cm-1": 151, "symmetry": "Ag", "relative_intensity": null, "raman_active": true, "kinetic_energy": "S 100%"}, {"frequency_cm-1": 165, "symmetry": "Bu (⊥ b)", "relative_intensity": 25, "raman_active": false, "kinetic_energy": "Ca 64%, S 24%"}, {"frequency_cm-1": 195, "symmetry": "Au (∥ b)", "relative_intensity": 80, "raman_active": false, "kinetic_energy": "Ca 63%, S 37%", "motion": "stretches Ca–S"}, {"frequency_cm-1": 203, "symmetry": "Bu (⊥ b)", "relative_intensity": 53, "raman_active": false, "kinetic_energy": "S 42%, Ca 40%, La 18%"}, {"frequency_cm-1": 219, "symmetry": "Ag", "relative_intensity": null, "raman_active": true, "kinetic_energy": "S 100%", "motion": "stretches La–S and Ca–S"}, {"frequency_cm-1": 220, "symmetry": "Bg", "relative_intensity": null, "raman_active": true, "kinetic_energy": "S 100%", "motion": "stretches La–S and Ca–S"}, {"frequency_cm-1": 224, "symmetry": "Bu (⊥ b)", "relative_intensity": 100, "raman_active": false, "kinetic_energy": "S 59%, Ca 36%", "motion": "stretches Ca–S"}, {"frequency_cm-1": 225, "symmetry": "Au (∥ b)", "relative_intensity": 63, "raman_active": false, "kinetic_energy": "S 71%, Ca 24%", "motion": "stretches Ca–S and La–S"}, {"frequency_cm-1": 232, "symmetry": "Bu (⊥ b)", "relative_intensity": 14, "raman_active": false, "kinetic_energy": "Ca 75%, S 19%", "motion": "stretches Ca–S"}, {"frequency_cm-1": 239, "symmetry": "Ag", "relative_intensity": null, "raman_active": true, "kinetic_energy": "S 100%"}, {"frequency_cm-1": 248, "symmetry": "Bu (⊥ b)", "relative_intensity": 73, "raman_active": false, "kinetic_energy": "S 71%, Ca 24%", "motion": "stretches Ca–S and La–S"}, {"frequency_cm-1": 262, "symmetry": "Bu (⊥ b)", "relative_intensity": 7, "raman_active": false, "kinetic_energy": "Ca 64%, S 30%", "motion": "stretches Ca–S"}, {"frequency_cm-1": 293, "symmetry": "Ag", "relative_intensity": null, "raman_active": true, "kinetic_energy": "S 100%", "motion": "stretches La–S and Ca–S"}]}}, "ground_state": {"method": "r²SCAN", "program": "dft", "energy_above_hull_meV_per_atom": 80, "magnetic_order": "none"}, "notes_on_the_results": {"notes": ["No line or strength counts as a value, since the structure is unstable.", "The Born charges, as means over directions and each element's atoms, are 1.34 for Ag, 2.45 for Ca, 4.03 for La and −2.57 for S. A line's dipole needn't follow from the mean Born charges, since their principal values run from 1.93 to 2.82 for Ca and from −3.21 to −2.06 for S.", "An imaginary frequency means that in r²SCAN the crystal would distort along that vibration. Moving the atoms along the vibration at 26i cm⁻¹ would lower the space group to P2."]}, "run_times": {"this_property": ["r²SCAN DFPT Γ-point phonons, permittivity and Born charges with their ground state (8 atoms, 80 k-points, further k-points of its own for the field's response): 31 s on 16 vCPUs (Intel Xeon).", "r²SCAN DFPT Γ-point phonons with their ground state (8 atoms, 320 k-points): 79 s on 16 vCPUs (Intel Xeon).", "Together these used 29 vCPU-minutes."]}}